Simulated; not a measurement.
{"formula": "C11H16Cl3N5Pd", "space_group": "P-1", "property": "band gap", "method": {"name": "HSE06, without phonons or spin–orbit coupling, but for the values that name the coupling", "program": "dft", "known_error": ""}, "notes": ["If this gap lies between the filled and the empty d levels of Pd, excitations within that shell can absorb light far below it.", "HSE06's band edges were sought on its k-mesh, at points where the ground state's bands lie at or near their edges, and where its own levels pointed to a narrower gap. So a place that symmetry doesn't fix is usually taken from those bands, and is only rough.", "Coordinates of k are in the reciprocal axes of the conventional cell."], "structure": {"cell": {"a": 8.2, "b": 8.446, "c": 11.504, "alpha": 79.25, "beta": 67.91, "gamma": 82.27}, "sites": [["Pd", "2i", 0.1022, 0.3167, 0.4334], ["C", "2i", 0.0083, 0.2031, 0.9653], ["C", "2i", 0.0507, 0.2225, 0.0675], ["C", "2i", 0.0933, 0.2885, 0.8464], ["C", "2i", 0.1764, 0.3273, 0.0528], ["C", "2i", 0.2137, 0.5765, 0.6358], ["C", "2i", 0.2132, 0.4005, 0.8312], ["C", "2i", 0.2547, 0.4183, 0.9352], ["C", "2i", 0.2668, 0.7812, 0.444], ["C", "2i", 0.3538, 0.8976, 0.1489], ["C", "2i", 0.378, 0.9776, 0.2492], ["C", "2i", 0.461, 0.9243, 0.8058], ["N", "2i", 0.0506, 0.5617, 0.6541], ["N", "2i", 0.1038, 0.803, 0.4496], ["N", "2i", 0.2973, 0.4944, 0.7135], ["N", "2i", 0.3174, 0.6767, 0.5346], ["N", "2i", 0.4004, 0.8562, 0.3515], ["H", "2i", -0.0138, 0.4863, 0.733], ["H", "2i", 0.088, 0.8803, 0.0228], ["H", "2i", 0.0835, 0.8863, 0.3799], ["H", "2i", 0.0711, 0.2626, 0.765], ["H", "2i", 0.2119, 0.3395, 0.1323], ["H", "2i", 0.2454, 0.8181, 0.1894], ["H", "2i", 0.2618, 0.0589, 0.2904], ["H", "2i", 0.3496, 0.5035, 0.9235], ["H", "2i", 0.3284, 0.9898, 0.0765], ["H", "2i", 0.3421, 1.0026, 0.8446], ["H", "2i", 0.4186, 0.5292, 0.7009], ["H", "2i", 0.4427, 0.6861, 0.5293], ["H", "2i", 0.4471, 0.8668, 0.733], ["H", "2i", 0.4737, 0.8241, 0.1039], ["H", "2i", 0.4732, 0.8301, 0.8817], ["H", "2i", 0.4835, 0.151, 0.6345], ["Cl", "2i", 0.0538, 0.889, 0.7851], ["Cl", "2i", 0.2847, 0.1676, 0.5342], ["Cl", "2i", 0.3294, 0.4635, 0.284]], "relaxed_in": "r²SCAN+rVV10", "starting_structure": "a measured one from the Crystallography Open Database"}, "values": {"band_gap_eV": 3.86, "gap_type": "indirect", "valence_top_at": "near k = (0.31, 0.49, 0.65)", "conduction_bottom_at": "zone-boundary point k = (0.5, 0, 0.5)", "least_direct_gap_eV": 3.91, "least_direct_gap_at": "zone-boundary point k = (0.5, 0, 0.5)", "band_gap_with_spin_orbit_eV": 3.81}, "ground_state": {"method": "r²SCAN+rVV10", "program": "dft", "energy_above_hull_meV_per_atom": 199, "band_gap_eV": 2.54, "magnetic_order": "none"}, "notes_on_the_results": {"notes": ["The gap with spin–orbit coupling is HSE06's, less the 0.05 eV that the coupling takes from the gap in r²SCAN on this structure.", "The remaining notes are on the crystal's structure and ground state.", "Its volume ends 7% smaller than in the measured structure from which it began. The calculation leaves out thermal and zero-point expansion."]}, "run_times": {"this_property": ["HSE06 single point with band energies (72 atoms, 12 k-points, bands at 8 k-points): 65 s on 32 vCPUs (Intel Xeon).", "r²SCAN single point, 2 runs (72 atoms): 17 s (18 k-points) and 48 s (72 k-points) on 16 vCPUs (Intel Xeon).", "r²SCAN single point with band energies, 3 runs (72 atoms, 18 k-points): from 47 s (bands at 69 k-points) to 73 s (bands at 60 k-points) on 16 vCPUs (Intel Xeon), summing to 2.9 min.", "r²SCAN+SOC single point with band energies (72 atoms, 18 k-points, with a search for the band edges over many further k-points): 22 s on 16 vCPUs (AMD EPYC).", "Together these used 1.7 vCPU-hours.", "Of these, the runs added for a study of the band edges with spin–orbit coupling (methods run: r²SCAN, r²SCAN+SOC) used 70 vCPU-minutes.", "A calculation may also rest on runs that weren't added for it."]}}